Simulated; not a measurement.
{"material": "TaPd₂ on Ge(111)", "family": "metallic compounds on silicon and germanium", "design": {"semiconductor": "Ge", "face": "(111)", "contact": "TaPd2"}, "name": "TaPd₂ on Ge(111)", "semiconductor": "Ge", "semiconductor_face": "(111)", "contact": "TaPd2", "contact_structure": "relaxed from COD 1523675", "contact_space_group": "Immm", "spin": "none, so any magnetic order is left out", "terminating_element": null, "segregated_element": null, "method": "Periodic cells of alternating semiconductor and contact, each with two interfaces and its own orientation of the contact, which takes the strain. The learned potential PET-MAD chose each cell's endings and arrangement. Our DFT code then relaxed all but the semiconductor's middle in r²SCAN (PAW, 480 eV). A barrier joins r²SCAN's Fermi level to the bulk's HSE06 band edges through the electrostatic potential in that middle, with spin–orbit coupling in the valence edge. It and the interface energy are means of the cell's two interfaces. The interface energy is against the bulk semiconductor and the strained contact, whose strain energy is the learned potential's, at the chemical potentials given, which are in the middle of any range that is left free, and against the pure element for any added atoms. That with no reservoir has each cell at the potentials that favour it least, of those that the two crystals allow. A relaxation has settled once its forces are under 0.12 eV/Å and the next step promises under 0.03 eV, or once they are under 0.35 eV/Å and two steps have gained under 0.03 eV.", "check_against_measurements": {"summary": "This method failed its comparison with measurements on such contacts. Against published barriers of 12 compound contacts on Si and Ge, half of them sputtered nitrides and most with one reading, it was 0.30 eV off (root mean square). The difference between two contacts was 0.36 eV off, which is worse than the 0.26 eV of predicting none, and had the right sign in only 7 of 18 pairs that differ by 0.2 eV or more. Three of the nitrides, including the worst miss, had an amorphous layer at the interface, which the calculation lacks, but it fails without them too. SiGe and interface energies are unchecked. So these values are this method's, and aren't known to be a real contact's.", "properties": {}}, "known_limit": "In the comparison with measurements, six of the seven contacts on Ge whose electron barriers were calculated under 0.35 eV measure 0.49 to 0.60 eV. So a low calculated electron barrier on Ge, or a high one for holes, is probably not a real contact's.", "notes": ["every interface is clean and at 0 K; the search lets the outer 3 to 4 Å of each crystal mix, which for a reactive metal can take up most or all of the contact, as that may be only 11 Å thick", "the search is short and can miss the lowest arrangement, and the barriers have no image lowering or band bending", "the k-mesh is shifted to leave out the zone's centre, so states at a band's very edge aren't sampled; a negative barrier means that the Fermi level lies in the band, and its size is rough", "VASP supplied the band edges' small steps from the k-mesh to the true extrema, and the spin–orbit shift"], "caution": "Some of these results are doubtful; see the notes after them.", "electron_barrier_eV": 0.62, "hole_barrier_eV": 0.03, "hse06_band_gap_eV": 0.65, "interface_energy_J_per_m2": 0.13, "interface_energy_with_no_reservoir_J_per_m2": 0.49, "values_are": "means over the cells", "cells_without_a_result": 0, "barrier_standard_error_eV": 0.07, "barrier_standard_error_is": "from the 0.14 eV by which such a contact's cells usually scatter", "chemical_potentials_against_the_elements_eV": {"Ge": 0.0, "Ta": -0.7, "Pd": -0.35}, "cells": [{"contact_face": "(101)", "contact_strains_percent": [-0.4, -4.5], "area_angstrom2": 97.6, "formula": "Ge96Pd60Ta24", "electron_barrier_eV": 0.66, "hole_barrier_eV": -0.01, "interface_energy_J_per_m2": 0.09, "k_mesh": [4, 2, 1], "largest_force_eV_per_angstrom": 0.071, "relaxation_settled": true, "thickest_mixed_layer_angstrom": 0.0, "contact_atoms": 84, "contact_atoms_over_3.6_angstrom_from_the_semiconductors": 48, "structure_from_the_learned_potential": {"lattice_angstrom": [[0.0, 6.951, 0.0], [-14.047, -3.476, 0.0], [-4.115, -1.992, 35.569]], "species": ["Pd", "Pd", "Pd", "Pd", "Pd", "Pd", "Ta", "Ta", "Ta", "Ta", "Ta", "Ta", "Pd", "Pd", "Pd", "Pd", "Pd", "Pd", "Pd", "Pd", "Pd", "Pd", "Pd", "Pd", "Ge", "Ge", "Ge", "Ge", "Ge", "Ge", "Ge", "Ge", "Ge", "Ge", "Ge", "Ge", "Ge", "Ge", "Ge", "Ge", "Ge", "Ge", "Ge", "Ge", "Ge", "Ge", "Ge", "Ge", "Ge", "Ge", "Ge", "Ge", "Ge", "Ge", "Ge", "Ge", "Ge", "Ge", "Ge", "Ge", "Ge", "Ge", "Ge", "Ge", "Ge", "Ge", "Ge", "Ge", "Ge", "Ge", "Ge", "Ge", "Ge", "Ge", "Ge", "Ge", "Ge", "Ge", "Ge", "Ge", "Ge", "Ge", "Ge", "Ge", "Ge", "Ge", "Ge", "Ge", "Ge", "Ge", "Ge", "Ge", "Ge", "Ge", "Ge", "Ge", "Ge", "Ge", "Ge", "Ge", "Ge", "Ge", "Ge", "Ge", "Ge", "Ge", "Ge", "Ge", "Ge", "Ge", "Ge", "Ge", "Ge", "Ge", "Ge", "Ge", "Ge", "Ge", "Ge", "Ge", "Pd", "Pd", "Pd", "Pd", "Pd", "Pd", "Pd", "Pd", "Pd", "Pd", "Pd", "Pd", "Ta", "Ta", "Ta", "Ta", "Ta", "Ta", "Pd", "Pd", "Pd", "Pd", "Pd", "Pd", "Pd", "Pd", "Pd", "Pd", "Pd", "Pd", "Ta", "Ta", "Ta", "Ta", "Ta", "Ta", "Pd", "Pd", "Pd", "Pd", "Pd", "Pd", "Pd", "Pd", "Pd", "Pd", "Pd", "Pd", "Ta", "Ta", "Ta", "Ta", "Ta", "Ta", "Pd", "Pd", "Pd", "Pd", "Pd", "Pd"], "cartesian_positions_angstrom": [[-0.246, 1.206, -14.463], [-2.586, 5.291, -14.465], [-4.929, 2.421, -14.443], [-7.28, -0.489, -14.431], [-11.954, 0.618, -14.421], [-9.617, 3.534, -14.411], [-0.016, 5.666, -13.53], [-2.342, 2.807, -13.524], [-11.722, -1.868, -13.499], [-4.691, -0.073, -13.509], [-7.046, 3.973, -13.488], [-9.388, 1.053, -13.481], [-13.784, -0.377, -12.57], [-9.134, -1.468, -12.545], [-2.019, 0.25, -12.568], [-6.731, 1.458, -12.543], [-11.486, 2.544, -12.549], [-4.344, 4.362, -12.542], [-6.472, -1.126, -11.618], [-4.066, 1.785, -11.599], [-8.849, 2.892, -11.507], [-1.715, 4.648, -11.387], [-11.204, -0.061, -11.268], [-13.51, -2.948, -11.193], [-6.123, 3.339, -10.982], [-8.509, 0.394, -10.967], [-3.755, -0.713, -10.969], [-10.866, -2.556, -10.944], [-1.435, 2.123, -10.956], [-13.183, 1.498, -10.965], [-11.982, 0.041, -8.782], [-1.934, 3.468, -8.75], [-13.986, -3.443, -8.738], [-10.032, 3.544, -8.693], [-3.964, -0.046, -8.592], [-8.043, 0.046, -8.58], [-6.018, 3.464, -8.544], [-13.99, 1.176, -7.823], [-10.061, 1.224, -7.796], [-12.038, -2.261, -7.78], [-1.95, 1.154, -7.788], [-8.039, 4.664, -7.801], [-5.995, 1.132, -7.794], [-3.965, 4.58, -7.788], [-8.027, 4.634, -5.325], [-4.013, 4.634, -5.325], [-6.02, 1.158, -5.325], [0.0, 4.634, -5.325], [-2.007, 1.158, -5.325], [-10.033, 1.158, -5.325], [-12.04, -2.317, -5.325], [-6.02, -1.158, -4.506], [-2.007, 5.793, -4.506], [-4.013, 2.317, -4.506], [-12.04, 2.317, -4.506], [0.0, 2.317, -4.506], [-8.027, 2.317, -4.506], [-10.033, -1.158, -4.506], [-6.02, -1.158, -2.048], [-2.007, 5.793, -2.048], [-4.013, 2.317, -2.048], [-12.04, 2.317, -2.048], [0.0, 2.317, -2.048], [-8.027, 2.317, -2.048], [-10.033, -1.158, -2.048], [-4.013, 0.0, -1.229], [0.0, 6.951, -1.229], [-2.007, 3.476, -1.229], [-10.033, 3.476, -1.229], [-12.04, 0.0, -1.229], [-6.02, 3.476, -1.229], [-8.027, 0.0, -1.229], [-4.013, 0.0, 1.229], [0.0, 6.951, 1.229], [-2.007, 3.476, 1.229], [-10.033, 3.476, 1.229], [-12.04, 0.0, 1.229], [-6.02, 3.476, 1.229], [-8.027, 0.0, 1.229], [-2.007, 1.158, 2.048], [-12.04, -2.317, 2.048], [0.0, 4.634, 2.048], [-8.027, 4.634, 2.048], [-10.033, 1.158, 2.048], [-4.013, 4.634, 2.048], [-6.02, 1.158, 2.048], [-2.007, 1.158, 4.506], [-12.04, -2.317, 4.506], [0.0, 4.634, 4.506], [-8.027, 4.634, 4.506], [-10.033, 1.158, 4.506], [-4.013, 4.634, 4.506], [-6.02, 1.158, 4.506], [0.0, 2.317, 5.325], [-10.033, -1.158, 5.325], [-12.04, 2.317, 5.325], [-6.02, -1.158, 5.325], [-8.027, 2.317, 5.325], [-2.007, 5.793, 5.325], [-4.013, 2.317, 5.325], [-0.055, 2.37, 7.783], [-12.07, 2.354, 7.794], [-10.029, -1.174, 7.8], [-6.003, -1.22, 7.782], [-7.995, 2.261, 7.802], [-2.062, 5.786, 7.803], [-4.059, 2.303, 7.815], [-12.055, 0.023, 8.548], [-10.018, 3.442, 8.561], [-0.056, 0.051, 8.618], [-8.012, -0.069, 8.649], [-4.067, -0.026, 8.736], [-2.079, 3.467, 8.782], [-6.07, 3.431, 8.796], [-4.954, 2.122, 10.958], [-2.647, 4.986, 10.963], [-7.289, -0.785, 10.942], [-0.337, 0.868, 10.96], [-9.65, 3.216, 10.973], [-12.031, 0.28, 10.984], [-4.616, -0.376, 11.188], [-2.365, 2.455, 11.305], [-6.948, 3.665, 11.321], [-9.308, 0.716, 11.558], [-14.086, 1.838, 11.573], [-11.691, -2.21, 11.623], [-13.805, -0.732, 12.546], [-6.658, 1.064, 12.541], [-11.429, 2.162, 12.542], [-4.346, 3.991, 12.558], [-9.027, -1.871, 12.544], [-2.064, -0.08, 12.568], [-8.758, 2.563, 13.479], [-11.108, -0.356, 13.494], [-6.425, -1.468, 13.481], [-13.462, -3.253, 13.514], [-1.759, 4.3, 13.528], [-4.085, 1.436, 13.524], [-6.193, 3.002, 14.404], [-8.528, 0.08, 14.41], [-3.856, 5.895, 14.442], [-13.22, 1.207, 14.442], [-10.867, 4.108, 14.434], [-1.513, 1.818, 14.465], [-3.584, 3.334, 15.387], [-1.235, 6.209, 15.384], [-5.925, 0.445, 15.37], [-10.594, 1.575, 15.375], [-8.255, 4.493, 15.37], [-12.933, -1.33, 15.384], [-12.678, 3.121, 16.369], [-10.338, -0.921, 16.36], [-0.975, 3.706, 16.378], [-5.668, 4.888, 16.354], [-3.324, 0.822, 16.37], [-8.004, 1.99, 16.35], [-0.721, 1.201, 17.316], [-12.428, 0.625, 17.31], [-3.066, 5.268, 17.31], [-7.754, -0.51, 17.295], [-5.414, 2.383, 17.296], [-10.09, 3.534, 17.3], [-2.803, 2.729, 18.266], [-0.46, 5.619, 18.272], [-5.151, -0.155, 18.252], [-9.831, 1.007, 18.261], [-7.493, 3.91, 18.251], [-12.168, -1.903, 18.269], [-11.925, 2.549, 19.209], [-9.588, -1.491, 19.2], [-0.213, 3.115, 19.214], [-4.899, 4.289, 19.189], [-2.552, 0.222, 19.204], [-7.246, 1.406, 19.188], [-14.002, -2.863, 20.196], [-11.665, 0.054, 20.194], [-2.288, 4.664, 20.189], [-6.982, -1.095, 20.182], [-4.633, 1.781, 20.177], [-9.327, 2.964, 20.186]]}, "structure_relaxed_in_r2scan": {"lattice_angstrom": [[0.0, 6.951, 0.0], [-14.047, -3.476, 0.0], [-4.145, -1.979, 35.514]], "species": ["Pd", "Pd", "Pd", "Pd", "Pd", "Pd", "Ta", "Ta", "Ta", "Ta", "Ta", "Ta", "Pd", "Pd", "Pd", "Pd", "Pd", "Pd", "Pd", "Pd", "Pd", "Pd", "Pd", "Pd", "Ge", "Ge", "Ge", "Ge", "Ge", "Ge", "Ge", "Ge", "Ge", "Ge", "Ge", "Ge", "Ge", "Ge", "Ge", "Ge", "Ge", "Ge", "Ge", "Ge", "Ge", "Ge", "Ge", "Ge", "Ge", "Ge", "Ge", "Ge", "Ge", "Ge", "Ge", "Ge", "Ge", "Ge", "Ge", "Ge", "Ge", "Ge", "Ge", "Ge", "Ge", "Ge", "Ge", "Ge", "Ge", "Ge", "Ge", "Ge", "Ge", "Ge", "Ge", "Ge", "Ge", "Ge", "Ge", "Ge", "Ge", "Ge", "Ge", "Ge", "Ge", "Ge", "Ge", "Ge", "Ge", "Ge", "Ge", "Ge", "Ge", "Ge", "Ge", "Ge", "Ge", "Ge", "Ge", "Ge", "Ge", "Ge", "Ge", "Ge", "Ge", "Ge", "Ge", "Ge", "Ge", "Ge", "Ge", "Ge", "Ge", "Ge", "Ge", "Ge", "Ge", "Ge", "Ge", "Ge", "Pd", "Pd", "Pd", "Pd", "Pd", "Pd", "Pd", "Pd", "Pd", "Pd", "Pd", "Pd", "Ta", "Ta", "Ta", "Ta", "Ta", "Ta", "Pd", "Pd", "Pd", "Pd", "Pd", "Pd", "Pd", "Pd", "Pd", "Pd", "Pd", "Pd", "Ta", "Ta", "Ta", "Ta", "Ta", "Ta", "Pd", "Pd", "Pd", "Pd", "Pd", "Pd", "Pd", "Pd", "Pd", "Pd", "Pd", "Pd", "Ta", "Ta", "Ta", "Ta", "Ta", "Ta", "Pd", "Pd", "Pd", "Pd", "Pd", "Pd"], "cartesian_positions_angstrom": [[-0.229, 1.203, -14.411], [-2.571, 5.288, -14.436], [-4.909, 2.412, -14.428], [-7.262, -0.501, -14.42], [-11.941, 0.613, -14.388], [-9.605, 3.527, -14.399], [-0.003, 5.667, -13.49], [-2.333, 2.814, -13.495], [-11.693, -1.866, -13.457], [-4.673, -0.064, -13.487], [-7.018, 3.974, -13.468], [-9.36, 1.051, -13.448], [-13.772, -0.35, -12.561], [-9.08, -1.483, -12.542], [-2.042, 0.278, -12.568], [-6.696, 1.443, -12.549], [-11.457, 2.543, -12.541], [-4.341, 4.366, -12.552], [-6.433, -1.098, -11.58], [-4.06, 1.849, -11.546], [-8.805, 2.896, -11.53], [-1.708, 4.717, -11.386], [-11.174, -0.059, -11.346], [-13.524, -2.934, -11.244], [-6.154, 3.36, -10.983], [-8.48, 0.385, -10.956], [-3.828, -0.644, -10.968], [-10.82, -2.583, -10.929], [-1.442, 2.189, -10.941], [-13.143, 1.488, -10.916], [-12.024, 0.081, -8.788], [-1.942, 3.448, -8.712], [-14.02, -3.422, -8.756], [-10.066, 3.584, -8.662], [-3.976, -0.069, -8.571], [-8.065, 0.067, -8.57], [-6.031, 3.459, -8.556], [-14.006, 1.199, -7.814], [-10.088, 1.242, -7.803], [-12.074, -2.238, -7.79], [-1.966, 1.136, -7.779], [-8.047, 4.674, -7.801], [-6.007, 1.127, -7.794], [-3.981, 4.557, -7.788], [-8.027, 4.634, -5.325], [-4.013, 4.634, -5.325], [-6.02, 1.158, -5.325], [0.0, 4.634, -5.325], [-2.007, 1.158, -5.325], [-10.033, 1.158, -5.325], [-12.04, -2.317, -5.325], [-6.02, -1.158, -4.506], [-2.007, 5.793, -4.506], [-4.013, 2.317, -4.506], [-12.04, 2.317, -4.506], [0.0, 2.317, -4.506], [-8.027, 2.317, -4.506], [-10.033, -1.158, -4.506], [-6.02, -1.158, -2.048], [-2.007, 5.793, -2.048], [-4.013, 2.317, -2.048], [-12.04, 2.317, -2.048], [0.0, 2.317, -2.048], [-8.027, 2.317, -2.048], [-10.033, -1.158, -2.048], [-4.013, 0.0, -1.229], [0.0, 6.951, -1.229], [-2.007, 3.476, -1.229], [-10.033, 3.476, -1.229], [-12.04, 0.0, -1.229], [-6.02, 3.476, -1.229], [-8.027, 0.0, -1.229], [-4.013, 0.0, 1.229], [0.0, 6.951, 1.229], [-2.007, 3.476, 1.229], [-10.033, 3.476, 1.229], [-12.04, 0.0, 1.229], [-6.02, 3.476, 1.229], [-8.027, 0.0, 1.229], [-2.007, 1.158, 2.048], [-12.04, -2.317, 2.048], [0.0, 4.634, 2.048], [-8.027, 4.634, 2.048], [-10.033, 1.158, 2.048], [-4.013, 4.634, 2.048], [-6.02, 1.158, 2.048], [-2.007, 1.158, 4.506], [-12.04, -2.317, 4.506], [0.0, 4.634, 4.506], [-8.027, 4.634, 4.506], [-10.033, 1.158, 4.506], [-4.013, 4.634, 4.506], [-6.02, 1.158, 4.506], [0.0, 2.317, 5.325], [-10.033, -1.158, 5.325], [-12.04, 2.317, 5.325], [-6.02, -1.158, 5.325], [-8.027, 2.317, 5.325], [-2.007, 5.793, 5.325], [-4.013, 2.317, 5.325], [-0.038, 2.396, 7.783], [-12.061, 2.367, 7.795], [-10.025, -1.179, 7.802], [-5.977, -1.24, 7.793], [-7.978, 2.244, 7.807], [-2.052, 5.79, 7.796], [-4.045, 2.272, 7.809], [-12.042, 0.037, 8.56], [-10.002, 3.43, 8.567], [-0.049, 0.075, 8.591], [-7.991, -0.101, 8.633], [-4.037, -0.056, 8.759], [-2.07, 3.47, 8.76], [-6.031, 3.39, 8.786], [-4.986, 2.142, 10.924], [-2.66, 4.94, 10.946], [-7.32, -0.761, 10.939], [-0.274, 0.793, 10.965], [-9.659, 3.215, 10.971], [-11.98, 0.242, 10.991], [-4.61, -0.386, 11.254], [-2.358, 2.414, 11.324], [-6.969, 3.667, 11.396], [-9.341, 0.71, 11.562], [-14.092, 1.767, 11.536], [-11.715, -2.25, 11.584], [-13.79, -0.745, 12.567], [-6.685, 1.071, 12.547], [-11.452, 2.167, 12.557], [-4.358, 3.971, 12.568], [-9.071, -1.856, 12.551], [-2.046, -0.114, 12.574], [-8.776, 2.562, 13.459], [-11.122, -0.361, 13.484], [-6.447, -1.471, 13.46], [-13.467, -3.267, 13.498], [-1.755, 4.293, 13.508], [-4.092, 1.433, 13.496], [-6.195, 3.003, 14.399], [-8.531, 0.085, 14.414], [-3.861, 5.896, 14.412], [-13.227, 1.209, 14.442], [-10.878, 4.113, 14.432], [-1.52, 1.815, 14.444], [-3.592, 3.324, 15.374], [-1.249, 6.204, 15.379], [-5.933, 0.433, 15.358], [-10.601, 1.571, 15.372], [-8.26, 4.484, 15.366], [-12.947, -1.334, 15.382], [-12.69, 3.122, 16.348], [-10.344, -0.92, 16.347], [-0.988, 3.699, 16.352], [-5.663, 4.888, 16.344], [-3.33, 0.817, 16.346], [-8.007, 1.991, 16.343], [-0.732, 1.203, 17.316], [-12.433, 0.633, 17.315], [-3.075, 5.268, 17.302], [-7.75, -0.502, 17.297], [-5.414, 2.387, 17.291], [-10.092, 3.542, 17.307], [-2.816, 2.729, 18.236], [-0.48, 5.615, 18.235], [-5.156, -0.152, 18.223], [-9.844, 1.002, 18.216], [-7.501, 3.91, 18.211], [-12.186, -1.908, 18.224], [-11.935, 2.553, 19.181], [-9.59, -1.487, 19.18], [-0.226, 3.12, 19.184], [-4.901, 4.3, 19.18], [-2.568, 0.228, 19.183], [-7.245, 1.416, 19.176], [-14.017, -2.848, 20.164], [-11.678, 0.064, 20.157], [-2.299, 4.68, 20.167], [-6.986, -1.086, 20.145], [-4.642, 1.794, 20.152], [-9.334, 2.972, 20.148]]}}, {"contact_face": "(101)", "contact_strains_percent": [3.2, -5.2], "area_angstrom2": 83.7, "formula": "Ge82Pd50Ta20", "electron_barrier_eV": 0.63, "hole_barrier_eV": 0.02, "interface_energy_J_per_m2": 0.09, "k_mesh": [4, 2, 1], "largest_force_eV_per_angstrom": 0.054, "relaxation_settled": true, "thickest_mixed_layer_angstrom": 0.0, "contact_atoms": 70, "contact_atoms_over_3.6_angstrom_from_the_semiconductors": 40, "structure_from_the_learned_potential": {"lattice_angstrom": [[0.0, 6.951, 0.0], [-12.04, 0.0, 0.0], [2.536, -3.273, 35.346]], "species": ["Pd", "Pd", "Pd", "Pd", "Pd", "Ta", "Ta", "Ta", "Ta", "Ta", "Pd", "Pd", "Pd", "Pd", "Pd", "Pd", "Pd", "Pd", "Pd", "Pd", "Ge", "Ge", "Ge", "Ge", "Ge", "Ge", "Ge", "Ge", "Ge", "Ge", "Ge", "Ge", "Ge", "Ge", "Ge", "Ge", "Ge", "Ge", "Ge", "Ge", "Ge", "Ge", "Ge", "Ge", "Ge", "Ge", "Ge", "Ge", "Ge", "Ge", "Ge", "Ge", "Ge", "Ge", "Ge", "Ge", "Ge", "Ge", "Ge", "Ge", "Ge", "Ge", "Ge", "Ge", "Ge", "Ge", "Ge", "Ge", "Ge", "Ge", "Ge", "Ge", "Ge", "Ge", "Ge", "Ge", "Ge", "Ge", "Ge", "Ge", "Ge", "Ge", "Ge", "Ge", "Ge", "Ge", "Ge", "Ge", "Ge", "Ge", "Ge", "Ge", "Ge", "Ge", "Ge", "Ge", "Ge", "Ge", "Ge", "Ge", "Ge", "Ge", "Pd", "Pd", "Pd", "Pd", "Pd", "Pd", "Pd", "Pd", "Pd", "Pd", "Ta", "Ta", "Ta", "Ta", "Ta", "Pd", "Pd", "Pd", "Pd", "Pd", "Pd", "Pd", "Pd", "Pd", "Pd", "Ta", "Ta", "Ta", "Ta", "Ta", "Pd", "Pd", "Pd", "Pd", "Pd", "Pd", "Pd", "Pd", "Pd", "Pd", "Ta", "Ta", "Ta", "Ta", "Ta", "Pd", "Pd", "Pd", "Pd", "Pd"], "cartesian_positions_angstrom": [[-1.069, 1.488, -14.389], [-3.483, 5.683, -14.388], [-5.89, 2.908, -14.364], [-10.692, 4.258, -14.377], [-8.279, 0.113, -14.357], [-1.32, 3.981, -13.45], [-10.932, 6.767, -13.442], [-3.735, 1.22, -13.443], [-6.142, 5.405, -13.422], [-8.529, 2.614, -13.418], [-4.046, 3.803, -12.514], [-8.84, 5.148, -12.484], [-1.67, 6.55, -12.496], [-6.405, 1.022, -12.48], [-11.294, 2.351, -12.476], [-11.589, 4.962, -11.593], [-9.144, 0.806, -11.522], [-2.003, 2.199, -11.477], [-6.718, 3.651, -11.325], [-4.354, 6.397, -11.281], [-11.952, 0.51, -10.957], [-9.511, 3.317, -10.945], [-2.342, 4.74, -10.933], [-7.099, 6.164, -10.916], [-4.694, 2.003, -10.894], [-5.991, 3.422, -8.786], [-4.036, 0.006, -8.774], [-2.021, 3.569, -8.693], [-7.932, 6.909, -8.645], [-12.019, 0.084, -8.544], [-9.971, 3.511, -8.544], [-2.052, 1.196, -7.835], [-4.054, 4.654, -7.799], [0.008, 4.668, -7.814], [-9.964, 1.166, -7.795], [-5.977, 1.167, -7.77], [-7.944, 4.615, -7.761], [-6.02, 1.158, -5.325], [-8.027, 4.634, -5.325], [-2.007, 1.158, -5.325], [-4.013, 4.634, -5.325], [-10.033, 1.158, -5.325], [0.0, 4.634, -5.325], [-4.013, 2.317, -4.506], [-6.02, 5.793, -4.506], [0.0, 2.317, -4.506], [-2.007, 5.793, -4.506], [-8.027, 2.317, -4.506], [-10.033, 5.793, -4.506], [-4.013, 2.317, -2.048], [-6.02, 5.793, -2.048], [0.0, 2.317, -2.048], [-2.007, 5.793, -2.048], [-8.027, 2.317, -2.048], [-10.033, 5.793, -2.048], [-2.007, 3.476, -1.229], [-4.013, 6.951, -1.229], [-10.033, 3.476, -1.229], [0.0, 6.951, -1.229], [-6.02, 3.476, -1.229], [-8.027, 6.951, -1.229], [-2.007, 3.476, 1.229], [-4.013, 6.951, 1.229], [-10.033, 3.476, 1.229], [0.0, 6.951, 1.229], [-6.02, 3.476, 1.229], [-8.027, 6.951, 1.229], [0.0, 4.634, 2.048], [-2.007, 1.158, 2.048], [-8.027, 4.634, 2.048], [-10.033, 1.158, 2.048], [-4.013, 4.634, 2.048], [-6.02, 1.158, 2.048], [0.0, 4.634, 4.506], [-2.007, 1.158, 4.506], [-8.027, 4.634, 4.506], [-10.033, 1.158, 4.506], [-4.013, 4.634, 4.506], [-6.02, 1.158, 4.506], [-10.033, 5.793, 5.325], [0.0, 2.317, 5.325], [-6.02, 5.793, 5.325], [-8.027, 2.317, 5.325], [-2.007, 5.793, 5.325], [-4.013, 2.317, 5.325], [-4.095, 2.343, 7.76], [-6.061, 5.782, 7.77], [-2.076, 5.788, 7.796], [-7.985, 2.302, 7.801], [-12.045, 2.282, 7.817], [-9.982, 5.758, 7.836], [-2.065, 3.442, 8.539], [-12.058, 6.865, 8.545], [-4.11, 0.048, 8.632], [-10.019, 3.384, 8.704], [-7.996, 6.95, 8.774], [-6.047, 3.53, 8.793], [-7.337, 4.936, 10.889], [-4.921, 0.768, 10.912], [-9.681, 2.189, 10.93], [-2.514, 3.619, 10.944], [-0.073, 6.425, 10.956], [-7.665, 0.537, 11.273], [-5.302, 3.278, 11.325], [-10.019, 4.731, 11.472], [-2.88, 6.117, 11.537], [-0.434, 1.965, 11.598], [-0.724, 4.58, 12.472], [-5.618, 5.911, 12.476], [-3.18, 1.783, 12.479], [-10.35, 0.382, 12.494], [-7.974, 3.131, 12.51], [-5.884, 1.522, 13.421], [-3.499, 4.31, 13.422], [-8.291, 5.707, 13.442], [-10.704, 2.947, 13.447], [-1.093, 0.16, 13.444], [-3.742, 6.818, 14.356], [-1.328, 2.672, 14.374], [-6.131, 4.023, 14.36], [-10.951, 5.442, 14.386], [-8.535, 1.247, 14.383], [-11.268, 1.075, 15.28], [-6.44, 6.618, 15.287], [-8.852, 3.846, 15.284], [-1.644, 5.239, 15.282], [-4.042, 2.446, 15.284], [-4.325, 4.972, 16.269], [-11.555, 3.59, 16.276], [-1.926, 0.809, 16.271], [-6.727, 2.19, 16.271], [-9.138, 6.364, 16.274], [-2.188, 3.33, 17.208], [-9.409, 1.938, 17.206], [-11.82, 6.113, 17.205], [-4.595, 0.544, 17.211], [-7.0, 4.714, 17.206], [-12.114, 1.721, 18.14], [-7.295, 0.328, 18.138], [-9.703, 4.497, 18.139], [-2.484, 5.896, 18.14], [-4.888, 3.114, 18.136], [-5.165, 5.634, 19.077], [-0.351, 4.244, 19.07], [-2.762, 1.466, 19.074], [-7.564, 2.847, 19.074], [-9.975, 0.066, 19.067], [-3.042, 3.992, 20.059], [-10.254, 2.584, 20.066], [-0.631, 6.763, 20.062], [-5.442, 1.211, 20.062], [-7.84, 5.37, 20.064]]}, "structure_relaxed_in_r2scan": {"lattice_angstrom": [[0.0, 6.951, 0.0], [-12.04, 0.0, 0.0], [2.572, -3.307, 35.286]], "species": ["Pd", "Pd", "Pd", "Pd", "Pd", "Ta", "Ta", "Ta", "Ta", "Ta", "Pd", "Pd", "Pd", "Pd", "Pd", "Pd", "Pd", "Pd", "Pd", "Pd", "Ge", "Ge", "Ge", "Ge", "Ge", "Ge", "Ge", "Ge", "Ge", "Ge", "Ge", "Ge", "Ge", "Ge", "Ge", "Ge", "Ge", "Ge", "Ge", "Ge", "Ge", "Ge", "Ge", "Ge", "Ge", "Ge", "Ge", "Ge", "Ge", "Ge", "Ge", "Ge", "Ge", "Ge", "Ge", "Ge", "Ge", "Ge", "Ge", "Ge", "Ge", "Ge", "Ge", "Ge", "Ge", "Ge", "Ge", "Ge", "Ge", "Ge", "Ge", "Ge", "Ge", "Ge", "Ge", "Ge", "Ge", "Ge", "Ge", "Ge", "Ge", "Ge", "Ge", "Ge", "Ge", "Ge", "Ge", "Ge", "Ge", "Ge", "Ge", "Ge", "Ge", "Ge", "Ge", "Ge", "Ge", "Ge", "Ge", "Ge", "Ge", "Ge", "Pd", "Pd", "Pd", "Pd", "Pd", "Pd", "Pd", "Pd", "Pd", "Pd", "Ta", "Ta", "Ta", "Ta", "Ta", "Pd", "Pd", "Pd", "Pd", "Pd", "Pd", "Pd", "Pd", "Pd", "Pd", "Ta", "Ta", "Ta", "Ta", "Ta", "Pd", "Pd", "Pd", "Pd", "Pd", "Pd", "Pd", "Pd", "Pd", "Pd", "Ta", "Ta", "Ta", "Ta", "Ta", "Pd", "Pd", "Pd", "Pd", "Pd"], "cartesian_positions_angstrom": [[-1.089, 1.507, -14.359], [-3.493, 5.703, -14.359], [-5.905, 2.919, -14.331], [-10.71, 4.272, -14.344], [-8.293, 0.119, -14.334], [-1.329, 3.982, -13.427], [-10.945, 6.755, -13.411], [-3.75, 1.235, -13.434], [-6.157, 5.408, -13.394], [-8.546, 2.607, -13.387], [-4.048, 3.798, -12.521], [-8.863, 5.16, -12.469], [-1.656, 6.536, -12.502], [-6.422, 1.019, -12.484], [-11.318, 2.353, -12.472], [-11.602, 4.922, -11.546], [-9.167, 0.798, -11.512], [-2.023, 2.148, -11.449], [-6.725, 3.625, -11.353], [-4.33, 6.401, -11.29], [-11.912, 0.473, -10.949], [-9.524, 3.317, -10.931], [-2.322, 4.694, -10.922], [-7.114, 6.187, -10.89], [-4.706, 2.028, -10.874], [-5.988, 3.418, -8.768], [-4.045, -0.018, -8.766], [-2.025, 3.591, -8.658], [-7.933, 6.918, -8.629], [-12.029, 0.109, -8.542], [-9.983, 3.522, -8.547], [-2.07, 1.192, -7.839], [-4.061, 4.643, -7.787], [0.009, 4.685, -7.809], [-9.969, 1.175, -7.795], [-5.971, 1.162, -7.774], [-7.955, 4.619, -7.771], [-6.02, 1.158, -5.325], [-8.027, 4.634, -5.325], [-2.007, 1.158, -5.325], [-4.013, 4.634, -5.325], [-10.033, 1.158, -5.325], [0.0, 4.634, -5.325], [-4.013, 2.317, -4.506], [-6.02, 5.793, -4.506], [0.0, 2.317, -4.506], [-2.007, 5.793, -4.506], [-8.027, 2.317, -4.506], [-10.033, 5.793, -4.506], [-4.013, 2.317, -2.048], [-6.02, 5.793, -2.048], [0.0, 2.317, -2.048], [-2.007, 5.793, -2.048], [-8.027, 2.317, -2.048], [-10.033, 5.793, -2.048], [-2.007, 3.476, -1.229], [-4.013, 6.951, -1.229], [-10.033, 3.476, -1.229], [0.0, 6.951, -1.229], [-6.02, 3.476, -1.229], [-8.027, 6.951, -1.229], [-2.007, 3.476, 1.229], [-4.013, 6.951, 1.229], [-10.033, 3.476, 1.229], [0.0, 6.951, 1.229], [-6.02, 3.476, 1.229], [-8.027, 6.951, 1.229], [0.0, 4.634, 2.048], [-2.007, 1.158, 2.048], [-8.027, 4.634, 2.048], [-10.033, 1.158, 2.048], [-4.013, 4.634, 2.048], [-6.02, 1.158, 2.048], [0.0, 4.634, 4.506], [-2.007, 1.158, 4.506], [-8.027, 4.634, 4.506], [-10.033, 1.158, 4.506], [-4.013, 4.634, 4.506], [-6.02, 1.158, 4.506], [-10.033, 5.793, 5.325], [0.0, 2.317, 5.325], [-6.02, 5.793, 5.325], [-8.027, 2.317, 5.325], [-2.007, 5.793, 5.325], [-4.013, 2.317, 5.325], [-4.082, 2.332, 7.773], [-6.068, 5.788, 7.776], [-2.068, 5.774, 7.797], [-7.979, 2.309, 7.789], [-12.046, 2.264, 7.812], [-9.966, 5.76, 7.841], [-2.054, 3.428, 8.553], [-12.048, 6.839, 8.549], [-4.105, 0.032, 8.629], [-10.013, 3.36, 8.668], [-7.992, 6.971, 8.769], [-6.052, 3.533, 8.774], [-7.325, 4.908, 10.882], [-4.913, 0.75, 10.899], [-9.705, 2.24, 10.93], [-2.506, 3.622, 10.941], [-0.118, 6.466, 10.958], [-7.701, 0.534, 11.296], [-5.306, 3.31, 11.364], [-10.007, 4.787, 11.455], [-2.861, 6.14, 11.525], [-0.427, 2.016, 11.558], [-0.711, 4.585, 12.482], [-5.609, 5.919, 12.493], [-3.167, 1.778, 12.479], [-10.375, 0.401, 12.513], [-7.983, 3.138, 12.532], [-5.875, 1.531, 13.405], [-3.487, 4.331, 13.399], [-8.28, 5.703, 13.446], [-10.702, 2.956, 13.439], [-1.087, 0.183, 13.425], [-3.741, 6.821, 14.347], [-1.322, 2.668, 14.357], [-6.128, 4.021, 14.344], [-10.945, 5.432, 14.373], [-8.541, 1.237, 14.372], [-11.27, 1.078, 15.275], [-6.428, 6.627, 15.27], [-8.85, 3.844, 15.276], [-1.639, 5.253, 15.268], [-4.033, 2.46, 15.265], [-4.327, 4.975, 16.256], [-11.553, 3.588, 16.264], [-1.93, 0.809, 16.266], [-6.728, 2.189, 16.247], [-9.133, 6.359, 16.252], [-2.186, 3.318, 17.203], [-9.406, 1.921, 17.197], [-11.825, 6.098, 17.206], [-4.588, 0.532, 17.198], [-6.99, 4.699, 17.186], [-12.1, 1.716, 18.107], [-7.281, 0.319, 18.101], [-9.683, 4.49, 18.098], [-2.477, 5.889, 18.118], [-4.879, 3.104, 18.106], [-5.14, 5.612, 19.046], [-0.333, 4.227, 19.05], [-2.739, 1.446, 19.054], [-7.537, 2.827, 19.037], [-9.953, 0.048, 19.038], [-3.035, 3.96, 20.031], [-10.233, 2.558, 20.027], [-0.613, 6.742, 20.026], [-5.432, 1.174, 20.037], [-7.827, 5.333, 20.035]]}}, {"contact_face": "(101)", "contact_strains_percent": [3.2, -5.2], "area_angstrom2": 83.7, "formula": "Ge82Pd50Ta20", "electron_barrier_eV": 0.62, "hole_barrier_eV": 0.04, "interface_energy_J_per_m2": 0.1, "k_mesh": [4, 2, 1], "largest_force_eV_per_angstrom": 0.063, "relaxation_settled": true, "thickest_mixed_layer_angstrom": 0.0, "contact_atoms": 70, "contact_atoms_over_3.6_angstrom_from_the_semiconductors": 40, "structure_from_the_learned_potential": {"lattice_angstrom": [[0.0, 6.951, 0.0], [-12.04, 0.0, 0.0], [-0.839, -0.661, 35.383]], "species": ["Pd", "Pd", "Pd", "Pd", "Pd", "Ta", "Ta", "Ta", "Ta", "Ta", "Pd", "Pd", "Pd", "Pd", "Pd", "Pd", "Pd", "Pd", "Pd", "Pd", "Ge", "Ge", "Ge", "Ge", "Ge", "Ge", "Ge", "Ge", "Ge", "Ge", "Ge", "Ge", "Ge", "Ge", "Ge", "Ge", "Ge", "Ge", "Ge", "Ge", "Ge", "Ge", "Ge", "Ge", "Ge", "Ge", "Ge", "Ge", "Ge", "Ge", "Ge", "Ge", "Ge", "Ge", "Ge", "Ge", "Ge", "Ge", "Ge", "Ge", "Ge", "Ge", "Ge", "Ge", "Ge", "Ge", "Ge", "Ge", "Ge", "Ge", "Ge", "Ge", "Ge", "Ge", "Ge", "Ge", "Ge", "Ge", "Ge", "Ge", "Ge", "Ge", "Ge", "Ge", "Ge", "Ge", "Ge", "Ge", "Ge", "Ge", "Ge", "Ge", "Ge", "Ge", "Ge", "Ge", "Ge", "Ge", "Ge", "Ge", "Ge", "Ge", "Pd", "Pd", "Pd", "Pd", "Pd", "Pd", "Pd", "Pd", "Pd", "Pd", "Ta", "Ta", "Ta", "Ta", "Ta", "Pd", "Pd", "Pd", "Pd", "Pd", "Pd", "Pd", "Pd", "Pd", "Pd", "Ta", "Ta", "Ta", "Ta", "Ta", "Pd", "Pd", "Pd", "Pd", "Pd", "Pd", "Pd", "Pd", "Pd", "Pd", "Ta", "Ta", "Ta", "Ta", "Ta", "Pd", "Pd", "Pd", "Pd", "Pd"], "cartesian_positions_angstrom": [[-6.384, 4.968, -14.418], [-8.793, 2.219, -14.403], [-3.982, 0.778, -14.388], [-11.219, 6.38, -14.397], [-1.586, 3.57, -14.381], [-8.554, 6.665, -13.476], [-10.974, 3.869, -13.461], [-6.138, 2.482, -13.468], [-1.341, 1.062, -13.444], [-3.738, 5.232, -13.438], [-5.822, 6.842, -12.529], [-1.034, 5.48, -12.511], [-10.605, 1.337, -12.5], [-3.452, 2.661, -12.509], [-8.186, 4.123, -12.503], [-10.33, 5.673, -11.618], [-7.867, 1.517, -11.557], [-0.723, 2.852, -11.546], [-5.512, 4.239, -11.298], [-3.175, -0.009, -11.297], [-9.964, 3.185, -10.972], [-0.343, 0.345, -10.968], [-7.542, 5.95, -10.944], [-2.727, 4.442, -10.934], [-5.141, 1.692, -10.936], [-3.957, 0.022, -8.8], [-5.965, 3.491, -8.796], [-2.021, 3.554, -8.667], [-7.946, 6.897, -8.64], [-0.01, 0.05, -8.559], [-10.01, 3.461, -8.54], [-5.947, 1.176, -7.82], [-2.041, 1.215, -7.802], [-0.006, 4.659, -7.805], [-4.033, 4.68, -7.782], [-9.985, 1.124, -7.797], [-7.964, 4.589, -7.771], [-6.02, 1.158, -5.325], [-8.027, 4.634, -5.325], [-2.007, 1.158, -5.325], [-4.013, 4.634, -5.325], [-10.033, 1.158, -5.325], [0.0, 4.634, -5.325], [-4.013, 2.317, -4.506], [-6.02, 5.793, -4.506], [0.0, 2.317, -4.506], [-2.007, 5.793, -4.506], [-8.027, 2.317, -4.506], [-10.033, 5.793, -4.506], [-4.013, 2.317, -2.048], [-6.02, 5.793, -2.048], [0.0, 2.317, -2.048], [-2.007, 5.793, -2.048], [-8.027, 2.317, -2.048], [-10.033, 5.793, -2.048], [-2.007, 3.476, -1.229], [-4.013, 6.951, -1.229], [-10.033, 3.476, -1.229], [0.0, 6.951, -1.229], [-6.02, 3.476, -1.229], [-8.027, 6.951, -1.229], [-2.007, 3.476, 1.229], [-4.013, 6.951, 1.229], [-10.033, 3.476, 1.229], [0.0, 6.951, 1.229], [-6.02, 3.476, 1.229], [-8.027, 6.951, 1.229], [0.0, 4.634, 2.048], [-2.007, 1.158, 2.048], [-8.027, 4.634, 2.048], [-10.033, 1.158, 2.048], [-4.013, 4.634, 2.048], [-6.02, 1.158, 2.048], [0.0, 4.634, 4.506], [-2.007, 1.158, 4.506], [-8.027, 4.634, 4.506], [-10.033, 1.158, 4.506], [-4.013, 4.634, 4.506], [-6.02, 1.158, 4.506], [-10.033, 5.793, 5.325], [0.0, 2.317, 5.325], [-6.02, 5.793, 5.325], [-8.027, 2.317, 5.325], [-2.007, 5.793, 5.325], [-4.013, 2.317, 5.325], [-10.093, 5.84, 7.768], [-8.074, 2.352, 7.795], [-1.982, 5.748, 7.78], [-6.012, 5.77, 7.804], [-3.976, 2.264, 7.801], [-0.069, 2.3, 7.819], [-8.049, 0.015, 8.538], [-6.01, 3.426, 8.554], [-10.111, 3.534, 8.637], [-3.993, 6.872, 8.662], [-0.052, 6.935, 8.797], [-2.058, 3.454, 8.8], [-0.878, 1.779, 10.93], [-3.297, 5.984, 10.928], [-10.508, 4.469, 10.941], [-5.677, 3.131, 10.964], [-8.093, 0.293, 10.97], [-0.504, 6.181, 11.289], [-2.848, 3.479, 11.295], [-5.302, 0.617, 11.542], [-10.19, 1.952, 11.556], [-7.727, 4.751, 11.612], [-7.454, 2.14, 12.497], [-2.567, 0.812, 12.501], [-9.872, 6.303, 12.497], [-4.987, 4.947, 12.506], [-0.197, 3.585, 12.519], [-4.683, 2.411, 13.438], [-2.285, 5.195, 13.431], [-11.925, 0.993, 13.463], [-7.089, 6.555, 13.458], [-9.509, 3.761, 13.472], [-4.432, 6.857, 14.375], [-6.84, 4.047, 14.392], [-2.038, 2.697, 14.377], [-9.266, 1.255, 14.397], [-11.675, 5.457, 14.409], [-8.941, 5.637, 15.302], [-6.53, 1.479, 15.296], [-1.731, 0.094, 15.302], [-11.36, 2.858, 15.3], [-4.124, 4.274, 15.298], [-3.851, 1.744, 16.283], [-1.449, 4.52, 16.289], [-8.663, 3.119, 16.291], [-6.252, 5.909, 16.285], [-11.078, 0.343, 16.297], [-5.98, 3.389, 17.22], [-3.574, 6.171, 17.227], [-10.801, 4.771, 17.224], [-8.39, 0.603, 17.219], [-1.17, 1.996, 17.225], [-8.097, 4.996, 18.153], [-5.687, 0.822, 18.152], [-0.878, 6.378, 18.158], [-10.509, 2.213, 18.159], [-3.283, 3.597, 18.15], [-3.013, 1.073, 19.093], [-0.613, 3.858, 19.092], [-7.828, 2.472, 19.079], [-5.416, 5.247, 19.087], [-10.243, 6.647, 19.086], [-5.125, 2.724, 20.074], [-2.732, 5.494, 20.079], [-9.958, 4.13, 20.076], [-7.538, -0.042, 20.076], [-0.328, 1.336, 20.082]]}, "structure_relaxed_in_r2scan": {"lattice_angstrom": [[0.0, 6.951, 0.0], [-12.04, 0.0, 0.0], [-0.872, -0.625, 35.33]], "species": ["Pd", "Pd", "Pd", "Pd", "Pd", "Ta", "Ta", "Ta", "Ta", "Ta", "Pd", "Pd", "Pd", "Pd", "Pd", "Pd", "Pd", "Pd", "Pd", "Pd", "Ge", "Ge", "Ge", "Ge", "Ge", "Ge", "Ge", "Ge", "Ge", "Ge", "Ge", "Ge", "Ge", "Ge", "Ge", "Ge", "Ge", "Ge", "Ge", "Ge", "Ge", "Ge", "Ge", "Ge", "Ge", "Ge", "Ge", "Ge", "Ge", "Ge", "Ge", "Ge", "Ge", "Ge", "Ge", "Ge", "Ge", "Ge", "Ge", "Ge", "Ge", "Ge", "Ge", "Ge", "Ge", "Ge", "Ge", "Ge", "Ge", "Ge", "Ge", "Ge", "Ge", "Ge", "Ge", "Ge", "Ge", "Ge", "Ge", "Ge", "Ge", "Ge", "Ge", "Ge", "Ge", "Ge", "Ge", "Ge", "Ge", "Ge", "Ge", "Ge", "Ge", "Ge", "Ge", "Ge", "Ge", "Ge", "Ge", "Ge", "Ge", "Ge", "Pd", "Pd", "Pd", "Pd", "Pd", "Pd", "Pd", "Pd", "Pd", "Pd", "Ta", "Ta", "Ta", "Ta", "Ta", "Pd", "Pd", "Pd", "Pd", "Pd", "Pd", "Pd", "Pd", "Pd", "Pd", "Ta", "Ta", "Ta", "Ta", "Ta", "Pd", "Pd", "Pd", "Pd", "Pd", "Pd", "Pd", "Pd", "Pd", "Pd", "Ta", "Ta", "Ta", "Ta", "Ta", "Pd", "Pd", "Pd", "Pd", "Pd"], "cartesian_positions_angstrom": [[-6.372, 4.948, -14.375], [-8.781, 2.193, -14.398], [-3.972, 0.761, -14.339], [-11.2, 6.363, -14.382], [-1.574, 3.562, -14.359], [-8.541, 6.667, -13.457], [-10.952, 3.88, -13.445], [-6.131, 2.462, -13.457], [-1.316, 1.069, -13.412], [-3.718, 5.222, -13.4], [-5.836, 6.849, -12.518], [-0.991, 5.469, -12.505], [-10.576, 1.325, -12.509], [-3.429, 2.661, -12.5], [-8.229, 4.12, -12.531], [-10.307, 5.712, -11.567], [-7.852, 1.579, -11.508], [-0.676, 2.872, -11.54], [-5.581, 4.219, -11.32], [-3.167, 0.011, -11.346], [-10.016, 3.204, -10.968], [-0.322, 0.346, -10.96], [-7.603, 5.998, -10.939], [-2.675, 4.416, -10.924], [-5.114, 1.676, -10.916], [-3.986, 0.064, -8.804], [-5.982, 3.518, -8.797], [-2.035, 3.583, -8.645], [-7.949, 6.883, -8.612], [-0.016, 0.056, -8.56], [-10.013, 3.448, -8.542], [-5.957, 1.197, -7.818], [-2.05, 1.226, -7.81], [-0.004, 4.66, -7.803], [-4.045, 4.705, -7.792], [-9.993, 1.113, -7.795], [-7.976, 4.579, -7.764], [-6.02, 1.158, -5.325], [-8.027, 4.634, -5.325], [-2.007, 1.158, -5.325], [-4.013, 4.634, -5.325], [-10.033, 1.158, -5.325], [0.0, 4.634, -5.325], [-4.013, 2.317, -4.506], [-6.02, 5.793, -4.506], [0.0, 2.317, -4.506], [-2.007, 5.793, -4.506], [-8.027, 2.317, -4.506], [-10.033, 5.793, -4.506], [-4.013, 2.317, -2.048], [-6.02, 5.793, -2.048], [0.0, 2.317, -2.048], [-2.007, 5.793, -2.048], [-8.027, 2.317, -2.048], [-10.033, 5.793, -2.048], [-2.007, 3.476, -1.229], [-4.013, 6.951, -1.229], [-10.033, 3.476, -1.229], [0.0, 6.951, -1.229], [-6.02, 3.476, -1.229], [-8.027, 6.951, -1.229], [-2.007, 3.476, 1.229], [-4.013, 6.951, 1.229], [-10.033, 3.476, 1.229], [0.0, 6.951, 1.229], [-6.02, 3.476, 1.229], [-8.027, 6.951, 1.229], [0.0, 4.634, 2.048], [-2.007, 1.158, 2.048], [-8.027, 4.634, 2.048], [-10.033, 1.158, 2.048], [-4.013, 4.634, 2.048], [-6.02, 1.158, 2.048], [0.0, 4.634, 4.506], [-2.007, 1.158, 4.506], [-8.027, 4.634, 4.506], [-10.033, 1.158, 4.506], [-4.013, 4.634, 4.506], [-6.02, 1.158, 4.506], [-10.033, 5.793, 5.325], [0.0, 2.317, 5.325], [-6.02, 5.793, 5.325], [-8.027, 2.317, 5.325], [-2.007, 5.793, 5.325], [-4.013, 2.317, 5.325], [-10.082, 5.845, 7.766], [-8.064, 2.359, 7.796], [-1.974, 5.719, 7.793], [-6.014, 5.763, 7.804], [-3.968, 2.247, 7.811], [-0.06, 2.276, 7.819], [-8.045, 0.024, 8.543], [-6.001, 3.416, 8.562], [-10.108, 3.54, 8.613], [-3.983, 6.842, 8.648], [-0.036, 6.907, 8.799], [-2.031, 3.409, 8.805], [-0.899, 1.787, 10.919], [-3.337, 6.0, 10.925], [-10.449, 4.417, 10.943], [-5.69, 3.12, 10.962], [-8.035, 0.259, 10.972], [-0.432, 6.195, 11.324], [-2.843, 3.455, 11.345], [-5.336, 0.593, 11.543], [-10.2, 1.884, 11.513], [-7.746, 4.702, 11.572], [-7.474, 2.137, 12.514], [-2.582, 0.803, 12.504], [-9.822, 6.294, 12.535], [-5.019, 4.946, 12.51], [-0.175, 3.564, 12.521], [-4.696, 2.393, 13.418], [-2.293, 5.191, 13.404], [-11.919, 0.998, 13.462], [-7.098, 6.534, 13.451], [-9.509, 3.745, 13.462], [-4.434, 6.851, 14.365], [-6.848, 4.049, 14.388], [-2.035, 2.7, 14.346], [-9.267, 1.267, 14.405], [-11.677, 5.462, 14.381], [-8.949, 5.628, 15.299], [-6.535, 1.462, 15.283], [-1.745, 0.082, 15.281], [-11.364, 2.862, 15.296], [-4.13, 4.257, 15.276], [-3.841, 1.74, 16.27], [-1.444, 4.519, 16.262], [-8.658, 3.122, 16.288], [-6.24, 5.908, 16.285], [-11.085, 0.343, 16.271], [-5.978, 3.397, 17.217], [-3.582, 6.178, 17.215], [-10.81, 4.784, 17.218], [-8.386, 0.614, 17.224], [-1.185, 2.006, 17.204], [-8.104, 4.997, 18.123], [-5.69, 0.825, 18.136], [-0.897, 6.385, 18.123], [-10.529, 2.216, 18.116], [-3.293, 3.605, 18.124], [-3.036, 1.092, 19.068], [-0.635, 3.875, 19.053], [-7.831, 2.488, 19.067], [-5.432, 5.264, 19.076], [-10.258, 6.66, 19.051], [-5.133, 2.751, 20.057], [-2.747, 5.528, 20.063], [-9.969, 4.156, 20.04], [-7.553, -0.029, 20.042], [-0.343, 1.371, 20.056]]}}, {"contact_face": "(112)", "contact_strains_percent": [5.6, -4.5], "area_angstrom2": 69.7, "formula": "Ge69Pd45Ta17", "electron_barrier_eV": 0.59, "hole_barrier_eV": 0.07, "interface_energy_J_per_m2": 0.24, "rough_electron_barriers_at_the_semiconductors_upper_and_lower_faces_from_the_field_in_its_middle_eV": [0.66, 0.52], "depth_of_the_deepest_atom_whose_bonding_differs_from_the_bulks_angstrom": 4.0, "k_mesh": [4, 4, 1], "largest_force_eV_per_angstrom": 0.096, "relaxation_settled": true, "thickest_mixed_layer_angstrom": 2.5, "contact_atoms": 62, "contact_atoms_over_3.6_angstrom_from_the_semiconductors": 31, "structure_from_the_learned_potential": {"lattice_angstrom": [[0.0, 6.951, 0.0], [-10.033, -3.476, 0.0], [3.166, 2.519, 36.24]], "species": ["Pd", "Pd", "Pd", "Pd", "Pd", "Pd", "Ta", "Ta", "Ta", "Pd", "Pd", "Pd", "Pd", "Pd", "Ge", "Ge", "Pd", "Ge", "Ge", "Ge", "Pd", "Pd", "Ge", "Ge", "Ge", "Ge", "Ge", "Ge", "Ge", "Ge", "Ge", "Ge", "Ge", "Ge", "Ge", "Ge", "Ge", "Ge", "Ge", "Ge", "Ge", "Ge", "Ge", "Ge", "Ge", "Ge", "Ge", "Ge", "Ge", "Ge", "Ge", "Ge", "Ge", "Ge", "Ge", "Ge", "Ge", "Ge", "Ge", "Ge", "Ge", "Ge", "Ge", "Ge", "Ge", "Ge", "Ge", "Ge", "Ge", "Ge", "Ge", "Ge", "Ge", "Ge", "Ge", "Ge", "Ge", "Ge", "Ge", "Ge", "Ge", "Ge", "Pd", "Ge", "Ge", "Ge", "Pd", "Pd", "Pd", "Pd", "Pd", "Pd", "Ta", "Ta", "Ge", "Pd", "Pd", "Pd", "Pd", "Pd", "Pd", "Ta", "Ta", "Ta", "Pd", "Pd", "Pd", "Pd", "Pd", "Pd", "Ta", "Ta", "Ta", "Pd", "Pd", "Pd", "Pd", "Pd", "Pd", "Ta", "Ta", "Ta", "Pd", "Pd", "Pd", "Pd", "Pd", "Pd", "Ta", "Ta", "Ta"], "cartesian_positions_angstrom": [[-5.651, 0.707, -14.618], [-2.303, 4.21, -14.452], [-9.014, -2.743, -14.476], [-1.661, 1.479, -14.256], [-8.354, 1.463, -14.215], [-4.999, 4.909, -14.175], [-7.378, -1.031, -13.323], [-4.115, 2.438, -13.258], [-0.79, 5.925, -13.179], [-6.802, 3.374, -12.779], [-3.3, -0.161, -12.788], [-10.04, -0.132, -12.682], [-5.966, 0.756, -11.871], [-2.679, 4.122, -11.609], [-1.544, 1.597, -11.787], [-8.366, 1.762, -11.738], [-9.277, -2.76, -11.523], [-5.252, 3.523, -10.902], [-4.534, -0.985, -10.863], [-7.993, -0.629, -10.79], [-0.464, 5.303, -10.509], [-3.571, 1.638, -10.475], [-2.08, 3.61, -9.022], [-9.972, -3.37, -8.856], [-5.95, 3.452, -8.534], [-4.012, -0.044, -8.543], [-8.041, -0.052, -8.434], [-1.956, 1.269, -7.953], [-0.044, 4.685, -7.848], [-6.005, 1.13, -7.76], [-8.002, -2.38, -7.756], [-3.938, 4.604, -7.733], [-8.027, -2.317, -5.325], [-4.013, 4.634, -5.325], [-6.02, 1.158, -5.325], [0.0, 4.634, -5.325], [-2.007, 1.158, -5.325], [-6.02, -1.158, -4.506], [-2.007, 5.793, -4.506], [-4.013, 2.317, -4.506], [-8.027, 2.317, -4.506], [0.0, 2.317, -4.506], [-6.02, -1.158, -2.048], [-2.007, 5.793, -2.048], [-4.013, 2.317, -2.048], [-8.027, 2.317, -2.048], [0.0, 2.317, -2.048], [-4.013, 0.0, -1.229], [0.0, 6.951, -1.229], [-2.007, 3.476, -1.229], [-6.02, 3.476, -1.229], [-8.027, 0.0, -1.229], [-4.013, 0.0, 1.229], [0.0, 6.951, 1.229], [-2.007, 3.476, 1.229], [-6.02, 3.476, 1.229], [-8.027, 0.0, 1.229], [-2.007, 1.158, 2.048], [-8.027, -2.317, 2.048], [0.0, 4.634, 2.048], [-4.013, 4.634, 2.048], [-6.02, 1.158, 2.048], [-2.007, 1.158, 4.506], [-8.027, -2.317, 4.506], [0.0, 4.634, 4.506], [-4.013, 4.634, 4.506], [-6.02, 1.158, 4.506], [0.0, 2.317, 5.325], [-6.02, -1.158, 5.325], [-8.027, 2.317, 5.325], [-2.007, 5.793, 5.325], [-4.013, 2.317, 5.325], [-6.039, -1.191, 7.756], [-9.977, -1.094, 7.8], [-1.979, 5.848, 7.826], [-4.067, 2.312, 7.791], [-7.969, 2.363, 7.826], [-4.088, -0.005, 8.691], [-2.034, 3.461, 8.523], [-10.005, -3.394, 8.672], [-7.98, 0.046, 8.667], [-5.969, 3.507, 8.802], [-2.811, 5.383, 10.332], [-8.821, 2.795, 11.048], [-5.527, -0.676, 10.979], [-2.18, 2.814, 10.947], [-4.888, 3.63, 11.054], [-1.04, 0.485, 10.95], [-7.957, 0.313, 11.096], [-7.281, 4.679, 12.029], [-0.54, 4.668, 12.033], [-3.852, 1.078, 11.91], [-6.472, 2.077, 12.491], [-9.796, -1.373, 12.524], [-3.127, 5.519, 12.776], [-2.304, 3.049, 13.435], [-5.661, -0.376, 13.473], [-8.97, 3.091, 13.536], [-4.975, 3.838, 13.854], [-1.608, 0.339, 13.777], [-8.328, 0.363, 13.848], [-4.034, 1.339, 14.721], [-0.709, 4.816, 14.762], [-7.383, -2.127, 14.794], [-10.006, -1.358, 15.143], [-6.637, 2.143, 15.162], [-3.292, 5.649, 15.256], [-5.759, -0.354, 16.218], [-2.407, 3.11, 16.174], [-9.074, 3.128, 16.245], [-1.646, 0.441, 16.639], [-8.348, 0.442, 16.636], [-5.002, 3.906, 16.646], [-7.42, -2.041, 17.583], [-4.072, 1.427, 17.517], [-0.74, 4.907, 17.534], [-3.422, -1.302, 17.981], [-0.08, 2.175, 17.944], [-6.753, 2.17, 17.96], [-9.169, -3.789, 18.902], [-5.842, -0.308, 18.892], [-2.498, 3.172, 18.848], [-5.106, 3.966, 19.3], [-1.741, 0.483, 19.299], [-8.434, 0.472, 19.275], [-0.815, 4.957, 20.327], [-7.527, -2.006, 20.383], [-4.204, 1.452, 20.286], [-6.78, 2.255, 20.752], [-3.424, -1.225, 20.732], [-0.094, 2.239, 20.72]]}, "structure_relaxed_in_r2scan": {"lattice_angstrom": [[0.0, 6.951, 0.0], [-10.033, -3.476, 0.0], [3.111, 2.519, 36.201]], "species": ["Pd", "Pd", "Pd", "Pd", "Pd", "Pd", "Ta", "Ta", "Ta", "Pd", "Pd", "Pd", "Pd", "Pd", "Ge", "Ge", "Pd", "Ge", "Ge", "Ge", "Pd", "Pd", "Ge", "Ge", "Ge", "Ge", "Ge", "Ge", "Ge", "Ge", "Ge", "Ge", "Ge", "Ge", "Ge", "Ge", "Ge", "Ge", "Ge", "Ge", "Ge", "Ge", "Ge", "Ge", "Ge", "Ge", "Ge", "Ge", "Ge", "Ge", "Ge", "Ge", "Ge", "Ge", "Ge", "Ge", "Ge", "Ge", "Ge", "Ge", "Ge", "Ge", "Ge", "Ge", "Ge", "Ge", "Ge", "Ge", "Ge", "Ge", "Ge", "Ge", "Ge", "Ge", "Ge", "Ge", "Ge", "Ge", "Ge", "Ge", "Ge", "Ge", "Pd", "Ge", "Ge", "Ge", "Pd", "Pd", "Pd", "Pd", "Pd", "Pd", "Ta", "Ta", "Ge", "Pd", "Pd", "Pd", "Pd", "Pd", "Pd", "Ta", "Ta", "Ta", "Pd", "Pd", "Pd", "Pd", "Pd", "Pd", "Ta", "Ta", "Ta", "Pd", "Pd", "Pd", "Pd", "Pd", "Pd", "Ta", "Ta", "Ta", "Pd", "Pd", "Pd", "Pd", "Pd", "Pd", "Ta", "Ta", "Ta"], "cartesian_positions_angstrom": [[-5.682, 0.677, -14.679], [-2.308, 4.187, -14.459], [-9.028, -2.773, -14.513], [-1.651, 1.485, -14.227], [-8.332, 1.458, -14.176], [-4.977, 4.925, -14.097], [-7.394, -1.05, -13.311], [-4.113, 2.428, -13.239], [-0.768, 5.931, -13.168], [-6.81, 3.363, -12.769], [-3.242, -0.187, -12.726], [-10.043, -0.131, -12.668], [-5.953, 0.75, -11.944], [-2.668, 4.062, -11.607], [-1.546, 1.604, -11.759], [-8.369, 1.769, -11.687], [-9.264, -2.718, -11.553], [-5.237, 3.518, -10.888], [-4.594, -1.001, -10.867], [-7.979, -0.597, -10.785], [-0.52, 5.381, -10.531], [-3.598, 1.586, -10.466], [-2.025, 3.623, -8.993], [-9.958, -3.364, -8.825], [-5.943, 3.46, -8.529], [-4.029, -0.044, -8.52], [-8.044, -0.036, -8.431], [-1.955, 1.263, -7.955], [-0.023, 4.699, -7.841], [-6.009, 1.136, -7.754], [-7.983, -2.37, -7.76], [-3.923, 4.592, -7.743], [-8.027, -2.317, -5.325], [-4.013, 4.634, -5.325], [-6.02, 1.158, -5.325], [0.0, 4.634, -5.325], [-2.007, 1.158, -5.325], [-6.02, -1.158, -4.506], [-2.007, 5.793, -4.506], [-4.013, 2.317, -4.506], [-8.027, 2.317, -4.506], [0.0, 2.317, -4.506], [-6.02, -1.158, -2.048], [-2.007, 5.793, -2.048], [-4.013, 2.317, -2.048], [-8.027, 2.317, -2.048], [0.0, 2.317, -2.048], [-4.013, 0.0, -1.229], [0.0, 6.951, -1.229], [-2.007, 3.476, -1.229], [-6.02, 3.476, -1.229], [-8.027, 0.0, -1.229], [-4.013, 0.0, 1.229], [0.0, 6.951, 1.229], [-2.007, 3.476, 1.229], [-6.02, 3.476, 1.229], [-8.027, 0.0, 1.229], [-2.007, 1.158, 2.048], [-8.027, -2.317, 2.048], [0.0, 4.634, 2.048], [-4.013, 4.634, 2.048], [-6.02, 1.158, 2.048], [-2.007, 1.158, 4.506], [-8.027, -2.317, 4.506], [0.0, 4.634, 4.506], [-4.013, 4.634, 4.506], [-6.02, 1.158, 4.506], [0.0, 2.317, 5.325], [-6.02, -1.158, 5.325], [-8.027, 2.317, 5.325], [-2.007, 5.793, 5.325], [-4.013, 2.317, 5.325], [-6.065, -1.219, 7.754], [-9.978, -1.129, 7.804], [-1.963, 5.807, 7.842], [-4.068, 2.285, 7.799], [-7.954, 2.327, 7.827], [-4.105, -0.06, 8.674], [-2.037, 3.413, 8.532], [-9.984, -3.437, 8.69], [-7.989, 0.007, 8.683], [-5.955, 3.484, 8.792], [-2.748, 5.381, 10.299], [-8.751, 2.759, 10.993], [-5.532, -0.628, 10.908], [-2.091, 2.753, 10.934], [-4.879, 3.722, 11.036], [-0.979, 0.421, 11.028], [-7.98, 0.298, 11.124], [-7.269, 4.694, 12.018], [-0.493, 4.658, 11.997], [-3.895, 1.188, 11.9], [-6.437, 2.148, 12.446], [-9.773, -1.366, 12.509], [-3.177, 5.583, 12.768], [-2.288, 3.066, 13.399], [-5.696, -0.325, 13.38], [-8.984, 3.106, 13.473], [-4.917, 3.915, 13.871], [-1.598, 0.38, 13.828], [-8.307, 0.435, 13.899], [-4.045, 1.352, 14.639], [-0.723, 4.816, 14.672], [-7.386, -2.114, 14.728], [-9.974, -1.318, 15.165], [-6.593, 2.212, 15.167], [-3.242, 5.687, 15.318], [-5.797, -0.358, 16.12], [-2.421, 3.084, 16.107], [-9.089, 3.1, 16.174], [-1.62, 0.461, 16.644], [-8.34, 0.466, 16.638], [-4.975, 3.943, 16.641], [-7.436, -2.061, 17.492], [-4.094, 1.394, 17.412], [-0.762, 4.876, 17.45], [-3.386, -1.272, 18.038], [-0.057, 2.202, 17.993], [-6.73, 2.193, 17.984], [-9.203, -3.81, 18.85], [-5.86, -0.332, 18.832], [-2.526, 3.146, 18.795], [-5.094, 4.003, 19.32], [-1.73, 0.523, 19.354], [-8.412, 0.494, 19.297], [-0.852, 4.92, 20.26], [-7.58, -2.046, 20.301], [-4.277, 1.426, 20.202], [-6.804, 2.27, 20.752], [-3.428, -1.207, 20.749], [-0.114, 2.239, 20.751]]}}], "notes_on_the_results": {"notes": ["at hole barriers under 0.02 eV the Fermi level is inside r²SCAN's own valence band, whose holes may hold the barrier up", "in 1 of its 4 cells the two crystals have mixed, so the interface isn't abrupt: the barrier there is that of the mixed layer found, and not of the contact's own crystal and face, and the interface energy includes the heat of that reaction, as far as this thin cell and short search let it go", "the search could add or remove atoms at the chemical potentials given, as if from a reservoir, and the interface energy includes what that gained; had the two crystals been their only source, with pure elements left over, the same cells would give 0.49 J/m², or less if those elements reacted in turn"]}, "run_times": ["structure search with the learned potential PET-MAD, 8 runs (110 to 180 atoms): 411 to 939 s each on 16 vCPUs (AMD EPYC, Intel Xeon).", "r²SCAN relaxation in our DFT code, 4 runs (131 to 180 atoms): 271 to 586 s each on 16 vCPUs (AMD EPYC, Intel Xeon).", "r²SCAN single point in our DFT code (180 atoms): 408 s on 60 vCPUs (Intel Xeon).", "r²SCAN single point in our DFT code, 3 runs (131 to 152 atoms): 324 to 678 s each on 16 vCPUs (Intel Xeon)."]}